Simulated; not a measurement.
{"formula": "In4SnTe3", "space_group": "I4/mcm", "property": "Bader charges", "method": {"name": "r²SCAN+rVV10, with Bader's analysis of the density", "program": "our DFT code", "known_error": "In our tests on over 100 crystals, our DFT code's and VASP's mean charges of an element differed by 0.01 e in the median, and by about 0.3 e at most, in perchlorates, where our DFT code's match a calculation with all the electrons."}, "notes": ["A Bader charge is not an oxidation state: in a salt it's usually smaller, and in an alloy it also counts how the atoms share the space.", "Our own script averages the atoms' charges, and gives any maximum of the density on a bond between two like atoms of a non-metal or metalloid to those atoms.", "Electrons between the atoms, as in an electride, count as an atom's unless the density has a maximum there.", "The values leave out spin–orbit coupling."], "values": {"mean_charges_e": {"In": 0.42, "Sn": 0.63, "Te": -0.78}, "mean_basin_volumes_Å3": {"In": 25.9, "Sn": 25.3, "Te": 36.6}}, "structure": {"cell": {"a": 8.69, "c": 12.648}, "sites": [["In", "16l", 0.1461, 0.6461, 0.1649], ["Sn", "4c", 0, 0, 0], ["Te", "4a", 0, 0, 0.25], ["Te", "8h", 0.3358, 0.8358, 0]], "relaxed_in": "r²SCAN+rVV10", "starting_structure": "a calculated one from the Open Quantum Materials Database"}, "ground_state": {"method": "r²SCAN+rVV10", "program": "our DFT code", "energy_above_hull_meV_per_atom": 112, "magnetic_order": "none"}, "run_times": {"this_property": ["Our DFT code, r²SCAN+rVV10 single point with Bader charges (16 atoms, 75 k-points): 25 s on 4 vCPUs (AMD EPYC)."]}}